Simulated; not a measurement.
{"formula": "La2CuAsS5", "space_group": "Cmc2_1", "property": "band gap", "method": {"name": "HSE06, without phonons or spin–orbit coupling, but for the values that name the coupling", "program": "dft", "known_error": "In our tests on 80 compounds of Cu or Ag, HSE06 missed the measured gap by 0.35 eV on average, and was usually too narrow."}, "notes": ["HSE06's band edges were sought on its k-mesh, at points where the ground state's bands lie at or near their edges, and where its own levels pointed to a narrower gap. So a place that symmetry doesn't fix is usually taken from those bands, and is only rough.", "Coordinates of k are in the reciprocal axes of the conventional cell."], "structure": {"cell": {"a": 4.062, "b": 17.313, "c": 11.367}, "sites": [["La", "4a", 0, 0.1175, 0], ["La", "4a", 0, 0.1215, 0.3764], ["Cu", "4a", 0, 0.2455, 0.5748], ["As", "4a", 0, 0.4098, 0.2099], ["S", "4a", 0, 0.0355, 0.6229], ["S", "4a", 0, 0.3014, 0.3625], ["S", "4a", 0, 0.3091, 0.0368], ["S", "4a", 0, 0.3538, 0.6854], ["S", "4a", 0, 0.4919, 0.3892]], "relaxed_in": "r²SCAN", "starting_structure": "a calculated one from the Alexandria database"}, "values": {"band_gap_eV": 1.16, "gap_type": "indirect", "valence_top_at": "near k = (0.37, 1, 0)", "conduction_bottom_at": "zone-boundary point k = (0, 1, 0)", "least_direct_gap_eV": 1.65, "least_direct_gap_at": "near k = (0.46, 1, 0)", "band_gap_with_spin_orbit_eV": 1.15}, "ground_state": {"method": "r²SCAN", "program": "dft", "energy_above_hull_meV_per_atom": 109, "band_gap_eV": 0.82, "magnetic_order": "none"}, "notes_on_the_results": {"notes": ["The gap with spin–orbit coupling is HSE06's, less the 0.01 eV that the coupling takes from the gap in r²SCAN on this structure."]}, "run_times": {"this_property": ["HSE06 single point with band energies (18 atoms, 60 k-points, bands at 8 k-points): 49 s on 32 vCPUs (AMD EPYC).", "HSE06 single point (18 atoms, 60 k-points): 33 s on 32 vCPUs (AMD EPYC).", "r²SCAN+SOC single point with band energies (18 atoms, 40 k-points, with a search for the band edges over many further k-points): 1.8 min on 16 vCPUs (AMD EPYC).", "Together these used 73 vCPU-minutes.", "Of these, the runs added for a study of the band edges with spin–orbit coupling (methods run: r²SCAN+SOC) used 29 vCPU-minutes.", "A calculation may also rest on runs that weren't added for it."]}}